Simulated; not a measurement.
{"formula": "Ba2NbMoO6", "space_group": "Fm-3m", "property": "magnetic ground state among collinear orders", "method": {"name": "r²SCAN+U (U = 2.7 eV on Mo)", "program": "dft", "known_error": "On oxides and halides with a U in our tests, it told rightly whether a magnet has a net moment or is an antiferromagnet in 158 of 184, missed measured ordered moments by 0.3 μB on average, and gave an order to 10 of 11 that really have none. Its competing phases and elements may have used any of our builds. Put on one zero, their energies agreed within 0.13 meV per atom in nine of ten, but about one magnetic run in fifty ended in another state."}, "notes": ["The moments are spins alone, and a site's is that within a sphere whose radius is about 0.4 of its atom's shortest bond. That holds only a third to three quarters of a 4d or 5d ion's spin.", "The gap in r²SCAN+U may be too narrow, but a U on Mo or W can also open a gap in a crystal that is really a metal."], "caution": "Some of these results are doubtful; see the notes after them.", "values": {"magnetic_order": "antiferromagnetic", "kind_of_order_is_decided_in_this_method": true, "net_moment_μB_per_formula_unit": 0.0, "site_moments_μB": {"Mo": [1.65, -1.65]}, "list_of_orders": [{"order": "the ground state's order (spins opposed in 2/3 of the Mo–Mo pairs at 5.82 Å)", "energy_meV_per_magnetic_atom": -70}, {"order": "spins opposed in half of the Mo–Mo pairs at 5.82 Å", "energy_meV_per_magnetic_atom": -57}, {"order": "parallel spins", "energy_meV_per_magnetic_atom": 0}, {"order": "no moments", "energy_meV_per_magnetic_atom": 2080}]}, "structure": {"cell": {"a": 8.228}, "sites": [["Ba", "8c", 0.25, 0.25, 0.25], ["Nb", "4a", 0, 0, 0], ["Mo", "4b", 0.5, 0.5, 0.5], ["O", "24e", 0.2426, 0, 0]], "relaxed_in": "r²SCAN+U (U = 2.7 eV on Mo)", "starting_structure": "a calculated one from the Alexandria database"}, "ground_state": {"method": "r²SCAN+U", "program": "dft", "energy_above_hull_meV_per_atom": 0}, "notes_on_the_results": {"notes": ["By their coarse meshes of k-points, the list's energies can be several meV off.", "The lowest calculated mixture of competing phases rests on the fitted energy of Mo, with which that metal's compounds are usually off by 0.1 eV for each of its atoms, and seldom by over 0.3. Alloys and other metal-rich compounds of Mo are left out in r²SCAN+U, and one of them might lower the mixture.", "Spins are opposed in 2/3 of the Mo–Mo pairs at 5.82 Å and in none at 8.23 Å. The spins form alternating (100) layers, 4.1 Å apart.", "This is the lowest state found from four collinear starts. The list's distances and energies, per Mo, are from rougher runs with fewer k-points, on the structure relaxed from parallel spins. With the two compared states relaxed and with the full k-points, this state lies 72 meV per Mo below parallel spins. In the list, the state at +2080 is a metal."]}}